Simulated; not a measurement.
{"formula": "Sr2MgRuO6", "space_group": "R-3", "property": "orbital make-up of the electronic states", "method": {"name": "r²SCAN, with Löwdin's projections of the states", "program": "our DFT code", "known_error": "In our tests on 61 crystals, our DFT code and VASP agreed within 0.05 eV on a centre and 1 point on a share nine times in ten, but another choice of orbitals often changes a share by 10 to 60% of itself, and typically moves a centre by 0.1 eV, or by 0.3 for an early metal's d and 0.7 for a metal's p."}, "notes": ["Our DFT code projects the states on free atoms' orbitals, made orthogonal by Löwdin's method, and our own script averages over energy, so counts and shares are approximate.", "A shell's centre is the mean energy of the middle 80% of its filled states, over all its element's atoms, and its marks are the means around their 10% and 90% points. Its count includes its share of the bonds, so a formally empty shell has one too.", "What a shell has below the lowest energy that is counted, as in the 2s bands of N, O and F, is left out, so its count can be short.", "Energies are from the Fermi level, and states are counted down to −12 eV. A shell may have gaps between its marks, so its centre is a mean and needn't be a level. Weight in a distant band can pull a mark far out, and the centre too.", "Densities of states are of both spins, and are converged to about 5%, except beside narrow peaks and in dips. Those at the Fermi level are averaged over about 0.1 eV, so beside a steep edge they take in its tail.", "The rest of the states lies in shells that aren't named, such as most elements' outer s, or in no orbital, as between the atoms. Most metals' empty p shells aren't projected on, so their neighbours' counts and shares take in part of that weight.", "The empty d shell of Sr is projected on for the shares, and not for the counts.", "The d shell of Sr is wide enough to take in part of the neighbours' states, so its weight at the Fermi level can be too high.", "The remaining notes are on the crystal's structure and ground state.", "Without a U, r²SCAN can turn an insulating oxide or halide with moments into a metal.", "r²SCAN can give a metal moments that are too large, or that the real one lacks, and can choose the wrong order."], "caution": "The crystal's structure or ground state is in some doubt; see the notes after the results.", "values": {"filled_shells": {"Ru 4d": {"electrons_per_atom": 5.4, "centre_eV": -5.06, "lower_mark_eV": -6.2, "upper_mark_eV": -0.7}, "O 2p": {"electrons_per_atom": 5.1, "centre_eV": -2.75, "lower_mark_eV": -5.6, "upper_mark_eV": -1.0}}, "states_at_the_fermi_level_per_eV_per_atom": 0.37, "mean_states_per_eV_per_atom_in_ranges_from_the_fermi_level": {"−1.5 to 0 eV": 0.55, "−0.3 to 0 eV": 0.38, "0 to 0.3 eV": 0.31, "0 to 1.5 eV": 0.25}, "shares_at_the_fermi_level_percent": {"O 2p": 57, "Ru 4d": 37, "Sr 4d": 3, "the rest": 3}, "states_at_the_fermi_level_per_eV_per_atom_of_its_element": {"Sr 4d": 0.063, "Ru 4d": 1.37, "O 2p": 0.35}}, "structure": {"cell": {"a": 5.565, "c": 13.545}, "sites": [["Sr", "6c", 0, 0, 0.25], ["Mg", "3a", 0, 0, 0], ["Ru", "3b", 0, 0, 0.5], ["O", "18f", 0.0113, 0.474, 0.2476]], "relaxed_in": "r²SCAN", "starting_structure": "a calculated one from the Alexandria database"}, "ground_state": {"method": "r²SCAN", "program": "our DFT code", "energy_above_hull_meV_per_atom": 0, "magnetic_order": "ferromagnetic"}, "notes_on_the_results": {"notes": ["Within 1.5 eV of the Fermi level the density of states, per eV and atom and averaged over about 0.1 eV, is highest (1.23) at −1.45 eV. It stays above half of that from −2.78 to −0.98 eV, which reaches beyond those 1.5 eV. Within 1.5 eV of the Fermi level it is lowest (0.015) at +0.45 eV.", "The remaining notes are on the crystal's structure and ground state.", "The Ru ions lie on a symmetry axis and, by a rough count from the net moment, may have their d level partly filled. Uniform strains that split it led to no clearly lower state, but no run started from a Jahn–Teller distortion that alternates from ion to ion. So r²SCAN could have missed a gap that needs such a distortion, or an order of the orbitals or charges.", "The ground state leaves out spin–orbit coupling, which is strong on Ru, and can change or remove the moments, and with them the order and any gap."]}, "run_times": {"this_property": ["Our DFT code, r²SCAN single point with density of states, 2 runs (10 atoms, 8×8×8 k-mesh, 15×15×15 k-mesh for the density of states, spin-polarised): 49 to 70 s each on 16 vCPUs (AMD EPYC).", "Of these, the runs added for the analysis of the shells (methods run: r²SCAN) used 13 vCPU-minutes.", "Of these, the runs added for the analysis of the Fermi level (methods run: r²SCAN) used 19 vCPU-minutes.", "A calculation may also rest on runs that weren't added for it."]}}